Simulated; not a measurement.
{"kind": "a ferroelectric domain wall's energy and its barrier to moving", "material": "KNbO₃", "phase": "the tetragonal perovskite (P4mm), whose non-polar parent is cubic", "condition": "a bulk crystal strained across its polar axis, by −2% in both directions, with c relaxed, as in a film", "wall": "180° wall on (100)", "method": "Plane-wave PAW DFT at 0 K, with no applied field and no zero-point energy, in our DFT code, whose builds are named with the runs below. The main method is r²SCAN+rVV10, on whose forces the structures were relaxed. The periodic cell has 45 sites and two walls, and is 35 Å long. Its first two vectors are the single domain's, and its third was free, under that domain's own stress, so that the energies are enthalpies. The two domains were joined at a plane and relaxed, from 2 starts. The learned potential PET-MAD then relaxed 15 shaken or shifted copies of one wall, and found no other low form that passed our tests. The step is a climbing elastic band of 5 images, on which one wall moves by 3.89 Å to its next like place, everywhere at once. PET-MAD relaxed 4 starting paths, and DFT 1 of them, with steps that the potential proposed. All that was done again in r²SCAN and PBEsol, each from its own relaxed crystal. The values in LDA and HSE06 are single points on the main method's structures, which tend to agree better than separate relaxations would. In one test such points' barriers in the LDA and HSE06 changed by 15 mJ/m² with the cell's length, or about a fifth of a typical 180° wall's. Our DFT code's energies are on a 6×6×1 k-mesh through Γ, where the relaxations had it shifted, at a cutoff of 540 eV (510 in HSE06). Its search for lower electronic states was on for each of those points, which were closed shells, without spin. A real wall moves far more easily, by small nuclei and with the help of heat.", "numerical_checks": "In a few early wurtzites and PbTiO₃, VASP's wall energies and barriers on the same structures lay within 3% of these. In 19 walls a search three times as wide changed no energy by over 0.1%, and lowered no barrier by over 3.4 mJ/m² (7%). In short cells of 17 wurtzites and PbTiO₃ the RPA's wall energies lay 3 to 14% over r²SCAN's, and its barriers within 9%. In AgI, CuI and CuBr its energies were 25 to 290% higher, and its barriers up to 41%. In nine fluorites its energies lay within 3%, but for the Pbca wall's, which were about 10 mJ/m² (35 to 71%) lower, and its barriers were up to 54% higher. In longer cells GaN's values moved by under 1%, and the energy and barrier of PbTiO₃'s 90° wall by 1.5 and 11%.", "series": ["The 180° wall on (100), in bulk KNbO₃ that is strained across its polar axis, changing the biaxial strain"], "lab_check": "No measured barrier or binding energy was found, nor any directly measured wall energy, so those are unchecked. The check on walls' widths was missed. In the main method PbTiO₃'s 90° wall has a width 2ξ of 3.5 Å, against 10 to 15 Å imaged at room temperature (65 to 77% less), and its energy of 70 mJ/m² is 40% above an estimate from those images (both as quoted in arXiv:cond-mat/0109257). Its 180° wall on SrTiO₃'s lattice goes from −90% to +90% in 1.4 cells, against 2 to 3 (arXiv:2209.01912). BaTiO₃'s 90° wall couldn't be compared, since its unstrained tetragonal phase is unstable at 0 K. PbTiO₃'s c/a is 1.086 in the main method and 1.167 in plain r²SCAN, against 1.064 at room temperature (2 and 10% more; doi:10.1107/S2052520616005114). Fe paired with an oxygen vacancy pins walls more than Nb does, as the hardening of PZT suggests (PMC5458888).", "doubts": ["Some of these results are doubtful; see the notes after them."], "wall_energy_mJ_per_m2": {"r²SCAN+rVV10": 26.2, "r²SCAN": 30.9, "PBEsol": 26.1, "LDA": 26.8, "HSE06": 24.9}, "barrier_to_one_step_mJ_per_m2": {"r²SCAN+rVV10": 170.0, "r²SCAN": 258.7, "PBEsol": 170.7, "LDA": 162.5, "HSE06": 210.8}, "agreement": "The methods agree on the sign of the wall's energy, and span 19% of the largest value. The methods agree on the sign of the barrier, and span 37% of the largest value.", "frame": "The wall lies in the xy plane, with the domain A above it and B below, and a step moves it upwards, so that B grows. From the non-polar parent, A's cations are shifted against its anions towards +x, and B's towards −x, and at a 90° wall both towards +z as well. A row is a line of atoms along x.", "in_r²SCAN+rVV10": {"single_domain": {"lattice_Å": {"a": 3.891, "c": 4.181}, "tensile_stress_GPa": {"a": -7.6, "c": 0.0}, "change_of_polarisation_as_the_wall_passes_by_Berry_phases_µC_per_cm2": 105.1}, "expansion_across_the_wall_pm": 2, "offset_of_A's_Nb_lattice_from_B's_along_x_and_y_pm": [37, 0], "width_2ξ_of_a_tanh_profile_Å": 2.0, "largest_polar_shift_along_y_in_the_wall_Å": 0.0, "rows_across_the_wall": {"columns": "element, height above the wall (Å), shift along x (Å) from the middle of its 12 or 6 oxygens", "rows": ["K -7.8 -0.165", "Nb -5.8 -0.247", "K -3.9 -0.165", "Nb -2.0 -0.237", "K 0.0 0.000", "Nb 1.9 0.237", "K 3.9 0.165", "Nb 5.8 0.247", "K 7.8 0.165"]}, "bonds_and_charges": {"about": "An ion's neighbours are the counter-ions within 1.27 times the mean of its three shortest bonds.", "in_a_domain": {"Nb": {"ions_by_number_of_neighbours": {"6": 1}, "shortest_mean_longest_bond_Å": [1.834, 2.004, 2.347], "least_and_most_Bader_charge": [2.85, 2.85]}, "O": {"least_and_most_Bader_charge": [-1.24, -1.2]}, "K": {"ions_by_number_of_neighbours": {"12": 1}, "shortest_mean_longest_bond_Å": [2.74, 2.824, 2.975], "least_and_most_Bader_charge": [0.83, 0.83]}}, "within_2.9_Å_of_the_wall": {"Nb": {"ions_by_number_of_neighbours": {"6": 2}, "shortest_mean_longest_bond_Å": [1.837, 2.004, 2.344], "least_and_most_Bader_charge": [2.85, 2.85]}, "O": {"least_and_most_Bader_charge": [-1.24, -1.2]}, "K": {"ions_by_number_of_neighbours": {"12": 1}, "shortest_mean_longest_bond_Å": [2.76, 2.824, 2.909], "least_and_most_Bader_charge": [0.84, 0.84]}}, "the_same_at_the_top_of_the_step": {"K": {"ions_by_number_of_neighbours": {"12": 2}, "shortest_mean_longest_bond_Å": [2.744, 2.824, 2.951], "least_and_most_Bader_charge": [0.83, 0.83]}, "O": {"least_and_most_Bader_charge": [-1.27, -1.23]}, "Nb": {"ions_by_number_of_neighbours": {"6": 1}, "shortest_mean_longest_bond_Å": [1.945, 1.996, 2.091], "least_and_most_Bader_charge": [2.89, 2.89]}}}, "step": {"wall's_area_in_the_cell_Å2": 16.3, "images'_energies_meV": [0, 17, 109, 171, 115, 24, 0], "share_of_the_step's_dipole_by_formal_charges": [0.0, 0.12, 0.31, 0.5, 0.68, 0.86, 1.0], "furthest_move": "Nb, by 0.35 Å", "field_that_would_tilt_every_image_below_the_start_to_first_order_MV_per_cm": 8.5}}, "in_r²SCAN": {"lattice_Å": {"a": 3.896, "c": 4.248}, "tensile_stress_GPa": {"a": -6.7, "c": 0.0}, "change_of_polarisation_as_the_wall_passes_by_Berry_phases_µC_per_cm2": 115.3, "width_2ξ_Å": 2.0}, "in_PBEsol": {"lattice_Å": {"a": 3.89, "c": 4.187}, "tensile_stress_GPa": {"a": -7.0, "c": 0.0}, "change_of_polarisation_as_the_wall_passes_by_Berry_phases_µC_per_cm2": 107.0, "width_2ξ_Å": 2.0}, "band_edges": {"about": "On the k-mesh, with the potentials lined up in the middles of the domains.", "r²SCAN+rVV10": {"gap_of_a_single_domain_eV": 2.143, "gap_of_the_cell_with_walls_eV": 2.131, "shifts_of_its_valence_and_conduction_edges_eV": [0.0, -0.01]}, "HSE06": {"gap_of_a_single_domain_eV": 3.07, "gap_of_the_cell_with_walls_eV": 3.057, "shifts_of_its_valence_and_conduction_edges_eV": [0.0, -0.01]}}, "structure_in_r²SCAN+rVV10": {"about": "The atoms within 5.5 Å of the plane where the domains were joined, in Å.", "cell": [[4.181, 0.0, 0.0], [0.0, 3.891, 0.0], [0.0, 0.0, 35.054]], "atoms": ["K -0.119 0.019 -3.895", "O 2.128 1.964 -3.895", "Nb 1.894 1.964 -1.948", "O 0.057 1.964 -1.952", "O 2.145 0.019 -1.941", "K -0.018 0.019 0.004", "O 2.072 1.964 0.004", "Nb 2.251 1.964 1.956", "O -0.093 1.964 1.960", "O 1.999 0.019 1.949", "K 0.082 0.019 3.903", "O 2.016 1.964 3.903"]}, "notes_on_the_results": {"doubts": ["In r²SCAN+rVV10: The band didn't fully converge, and the largest force at its top is 0.01 eV/Å.", "In r²SCAN: The band didn't fully converge, and the largest force at its top is 0.03 eV/Å.", "In PBEsol: The band didn't fully converge, and the largest force at its top is 0.02 eV/Å."]}, "run_times": ["r²SCAN+rVV10 relaxation of the unit cell in our DFT code, with starts or steps proposed by the learned potential PET-MAD, and its Berry phases, 2 runs (5 atoms): 40 to 42 s each on 8 vCPUs (AMD EPYC).", "r²SCAN+rVV10 relaxations and elastic bands of a clean wall in our DFT code, with starts or steps proposed by the learned potential PET-MAD (45 atoms): 1,026 s on 8 vCPUs (AMD EPYC).", "r²SCAN+rVV10 single points in our DFT code, with a search for lower electronic states (45 atoms): 133 s on 16 vCPUs (AMD EPYC).", "LDA single points in our DFT code, with a search for lower electronic states (45 atoms): 38 s on 16 vCPUs (AMD EPYC).", "HSE06 single points in our DFT code, with a search for lower electronic states (45 atoms): 43 s on one H200.", "r²SCAN relaxation of the unit cell in our DFT code, with starts or steps proposed by the learned potential PET-MAD, and its Berry phases, 2 runs (5 atoms): 39 to 54 s each on 8 vCPUs (AMD EPYC).", "r²SCAN relaxations and elastic bands of a clean wall in our DFT code, with starts or steps proposed by the learned potential PET-MAD (45 atoms): 1,503 s on 16 vCPUs (Intel Xeon).", "r²SCAN single points in our DFT code, with a search for lower electronic states (45 atoms): 129 s on 16 vCPUs (AMD EPYC).", "PBEsol relaxation of the unit cell in our DFT code, with starts or steps proposed by the learned potential PET-MAD, and its Berry phases, 2 runs (5 atoms): 42 to 43 s each on 8 vCPUs (AMD EPYC).", "PBEsol relaxations and elastic bands of a clean wall in our DFT code, with starts or steps proposed by the learned potential PET-MAD (45 atoms): 920 s on 8 vCPUs (AMD EPYC).", "PBEsol single points in our DFT code, with a search for lower electronic states (45 atoms): 44 s on 16 vCPUs (AMD EPYC)."]}